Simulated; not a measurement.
{"formula": "PaOTe", "space_group": "P4/nmm", "property": "magnetic ground state among collinear orders", "method": {"name": "r²SCAN+rVV10", "program": "dft", "known_error": "On compounds of Ce, Yb and the actinides in our tests, it told rightly whether a magnet has a net moment or is an antiferromagnet in 29 of 41, and gave moments to 30 of 43 that have no magnetic order. Its competing phases and elements may have used any of our builds. Put on one zero, their energies agreed within 0.13 meV per atom in nine of ten, but about one magnetic run in fifty ended in another state."}, "notes": ["The moments are spins alone, and a site's is that within a sphere whose radius is about 0.4 of its atom's shortest bond.", "The values with spin–orbit coupling rest on a further run, with no atom moved and the spins started along c. All the others leave it out.", "The polarisation is averaged over about 0.1 eV.", "Few compounds of Pa have been made, so a missing competing phase is likelier than usual.", "A partly filled 5f shell has several states in r²SCAN, and a calculation can end in one that is up to 0.1 eV per atom above the lowest, with another gap and another ranking of the magnetic orders. In our tests, r²SCAN's volumes for metals with moments on uranium, plutonium or americium ran from 6% too small to 15% too large.", "Without a U, r²SCAN+rVV10 can turn an insulating oxide or halide with moments into a metal.", "r²SCAN+rVV10 can give a metal moments that are too large, or that the real one lacks, and can choose the wrong order."], "caution": "Some of these results are doubtful; see the notes after them.", "values": {"magnetic_order": "ferromagnetic", "kind_of_order_is_decided_in_this_method": true, "net_moment_μB_per_formula_unit": 0.99, "magnetisation_T": 0.18, "site_moments_μB": {"Pa": 0.77, "O": -0.03, "Te": -0.06}, "spin_polarisation_at_fermi_level_percent": 89, "with_spin_orbit": {"sizes_of_spin_moments_μB": {"Pa": 0.57}, "net_spin_moment_μB_per_formula_unit": 0.79}, "without_it_on_the_same_k_points": {"sizes_of_spin_moments_μB": {"Pa": 0.77}, "net_spin_moment_μB_per_formula_unit": 0.99}, "list_of_orders": [{"order": "parallel spins", "energy_meV_per_magnetic_atom": 0}, {"order": "spins opposed in half of the Pa–Pa pairs at 3.81 Å, half at 3.93 Å and half at 6.50 Å", "energy_meV_per_magnetic_atom": 33}, {"order": "spins opposed in 1/4 of the Pa–Pa pairs at 3.81 Å, half at 3.93 Å and 1/4 at 6.50 Å", "energy_meV_per_magnetic_atom": 33}, {"order": "spins opposed in all of the Pa–Pa pairs at 3.81 Å, none at 3.93 Å and none at 6.50 Å", "energy_meV_per_magnetic_atom": 45}]}, "structure": {"origin_choice": 2, "cell": {"a": 3.928, "c": 8.478}, "sites": [["Pa", "2c", 0.25, 0.25, 0.1537], ["O", "2a", 0.75, 0.25, 0], ["Te", "2c", 0.25, 0.25, 0.6567]], "relaxed_in": "r²SCAN+rVV10", "starting_structure": "a calculated one from the Alexandria database"}, "ground_state": {"method": "r²SCAN+rVV10", "program": "dft", "energy_above_hull_meV_per_atom": 0}, "notes_on_the_results": {"notes": ["By their coarse meshes of k-points, the list's energies can be several meV off.", "The moments on protactinium are the spins alone, without the orbital moment, which opposes the spin and is usually as large or larger. The real moments on protactinium, and their order, may be quite different, and in many such metals they vanish.", "This is the lowest state found from eight collinear starts. The list's distances and energies, per Pa, are from rougher runs with fewer k-points, on the structure relaxed from parallel spins. With the two compared states relaxed and with the full k-points, the best other state lies 9.2 meV per Pa higher. The list leaves out further states, from +57 up.", "The best other state, which lay at +33 meV per Pa in the rougher runs, has relaxed into a structure that differs from the ground state's by a strain of up to 2.1% and shifts of up to 0.09 Å. A start with parallel spins that is relaxed from there reaches no clearly lower form.", "It isn't a half-metal: the minority spin has a gap of 0.85 eV, but the Fermi level lies 0.12 eV above it. DFT can miss strong correlation in the 5f bands of protactinium, so the real states at the Fermi level may be quite different.", "Spin–orbit coupling takes the ground state's density of states at the Fermi level from 0.47 to 0.93 per eV per atom. So large a change may come from a sharp peak, and is then unreliable."]}}